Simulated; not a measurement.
{"formula": "InAl3As4", "space_group": "P-43m", "property": "a dopant's or impurity's charge states, levels and formation energy", "of": {"defect": "Sn on Al's site"}, "series": ["Guests on Al's site in InAl3As4 (P-43m)", "Sn on Al's site in different crystals"], "results": {"r²SCAN": {"method": {"name": "r²SCAN supercell at one k-point, searched from several starting structures in PBEsol, corrected for its size, and set against HSE06's band edges, with the energies of the states that are stable or nearly so from a larger supercell of 96 atoms", "program": "VASP 6.6.1 for the supercells and the alignment of the band edges, and our DFT code for the host's permittivities, gap in HSE06 and competing phases, with our own scripts for the search, the relaxations and the size correction", "known_error": "As it's run here, 16 levels of single donors were 0.12 eV from measured ones on average, or 39% of their mean depth. It gave no value for 4 more, which may be the harder ones. The tests of the method as it's run here weren't blind: the calculation, and our rules for which values count, were refined after results on those cases had been seen, though nothing was fitted to them. With earlier builds and no larger supercell, a blind test missed our pass mark on 20 donors, whose depths were 0.15 eV from measured ones on average (75% of the mean depth). Formation energies were checked only for 8 interstitial 3d metals in Si, and were 0.43 eV (16%) from measured ones on average, and mostly too low.", "formation_energies": "They are VASP's, all shifted by under 0.01 eV, which is our DFT code's difference from it on single points at a charge of +1, each with its own elements. That is because VASP's PAW files here are lighter."}, "values": {"host_band_gap_in_HSE06_eV": 2.15, "stable_charges": [1, 0], "further_charges_may_be_stable": true, "transition_levels": [{"charges": "+1/0", "above_valence_band_eV": null, "below_conduction_band_eV": null}], "formation_energy_with_fermi_level_at_valence_band_top_eV": {"+1": -0.83, "0": null, "-1": 3.17}, "formation_energy_with_fermi_level_in_mid_gap_eV": 0.24, "growth_for_these_energies": {"favours_the_defect": "most", "chemical_potentials_from_elements_at_0_K_eV": {"Sn": 0.0, "Al": -1.1}, "in_equilibrium_with": ["the phases into which the crystal would decompose, in its place", "solid SnAs (structure by analogy)", "solid AlAs from the Materials Project"]}, "unpaired_electrons": {"+1": 0, "0": 1}}, "bader_charges": {"method": "Bader's partition of r²SCAN's density in our DFT code, on VASP's structures and spins, in units of e. They are usually much smaller than formal charges.", "by_the_cell's_charge": {"+1": {"guest": 0.88, "atom_that_it_replaces": 2.09, "nearest_neighbours": [{"element": "As", "count": 4, "mean_charge": -1.36, "in_the_perfect_crystal": -1.78}]}}}, "second_code": {"method": "Our DFT code repeated the stable states in r²SCAN as single points on VASP's structures and spins, with its own PAW files and its own energies of the elements. It then searched each for a lower electronic state, with the spin free and the atoms held. The structures, the band edges, any change in a larger supercell and any hydrogen-like estimate are taken from the first calculation, so those aren't checked. For a localised carrier only the closed shell at its structure was repeated, since its energy is taken from that.", "formation_energy_from_the_elements_in_mid_gap": {"VASP_eV": 1.34, "dft_eV": 1.34, "difference_as_percent": 0.1}, "search_by_charge": {"+1": "It found no state more than 0.05 eV lower."}}}, "HSE06": {"method": {"name": "HSE06 supercell at one k-point, with the atoms relaxed from where r²SCAN left them after a search in PBEsol, and corrected for its size, with r²SCAN's changes of energy in a larger supercell of 96 atoms", "program": "Our DFT code, after the semilocal runs in VASP 6.6.1, with our own scripts for the search, the relaxations and the size correction", "known_error": "As it's run here, 19 levels of single donors were 0.10 eV from measured ones on average, or 32% of their mean depth. It gave no value for 1 more, which may be the harder ones. The tests of the method as it's run here weren't blind: the calculation, and our rules for which values count, were refined after results on those cases had been seen, though nothing was fitted to them. With an earlier build of VASP, no larger supercell and the atoms held, a blind test missed our pass mark on 20 donors, whose depths were 0.13 eV from measured ones on average (59% of the mean depth)."}, "values": {"host_band_gap_eV": 2.15, "stable_charges": [1, 0, -1], "further_charges_may_be_stable": true, "transition_levels": [{"charges": "+1/0", "above_valence_band_eV": 1.94, "below_conduction_band_eV": 0.21}, {"charges": "0/-1", "above_valence_band_eV": 2.06, "below_conduction_band_eV": 0.09}], "capture_of_a_carrier": {"charge_before": 0, "captures": "hole", "zero_phonon_line_eV": 1.94, "relaxation_energy_eV": 0.23, "mean_phonon_energy_meV": 28, "huang_rhys_factor": 8.1, "classical_barrier_to_nonradiative_capture_eV": 3.2, "emission_peak_if_radiative_eV": 1.71, "emission_width_at_300_K_eV": 0.27}}}, "DD-RSH-CAM": {"method": {"name": "DD-RSH-CAM supercell at one k-point, with the atoms relaxed from where r²SCAN left them after a search in PBEsol, and corrected for its size, with r²SCAN's changes of energy in a larger supercell of 96 atoms", "program": "Our DFT code, after the semilocal runs in VASP 6.6.1, with our own scripts for the search, the relaxations and the size correction", "known_error": "As it's run here, 20 levels of single donors were 0.15 eV from measured ones on average, or 50% of their mean depth, and mostly too deep. The tests of the method as it's run here weren't blind: the calculation, and our rules for which values count, were refined after results on those cases had been seen, though nothing was fitted to them. With an earlier build of VASP, no larger supercell and the atoms held, a blind test missed our pass mark on 17 donors, whose depths were 0.19 eV from measured ones on average (79% of the mean depth)."}, "values": {"host_band_gap_eV": 2.26, "stable_charges": [1, 0, -1], "further_charges_may_be_stable": true, "transition_levels": [{"charges": "+1/0", "above_valence_band_eV": 2.01, "below_conduction_band_eV": 0.25}, {"charges": "0/-1", "above_valence_band_eV": 2.11, "below_conduction_band_eV": 0.14}], "capture_of_a_carrier": {"charge_before": 0, "captures": "hole", "zero_phonon_line_eV": 2.01, "relaxation_energy_eV": 0.21, "mean_phonon_energy_meV": 28, "huang_rhys_factor": 7.3, "classical_barrier_to_nonradiative_capture_eV": 3.92, "emission_peak_if_radiative_eV": 1.8, "emission_width_at_300_K_eV": 0.25}}}}, "agreement": "The functionals r²SCAN, HSE06 and DD-RSH-CAM agree that this defect can turn positive (a donor level), but not on whether it can also turn negative (an acceptor level): in r²SCAN it is stable at a charge of +1 and 0; in HSE06 and DD-RSH-CAM at +1, 0 and −1. A level counts here however deep it is, and needn't dope the crystal. Further charges may be stable in each. Of the levels that can be compared, (0/−1) differs most: HSE06 and DD-RSH-CAM put it 96% and 93% of the way up their gaps, and differ by 3% of the gap. Levels that aren't settled in r²SCAN are left out of this comparison, and may differ more. These results aren't independent: the hybrids start from r²SCAN's structures and spins, or from each other's, and try no other charge, and r²SCAN takes HSE06's band edges.", "formation_energy_from_the_elements_in_mid_gap": {"about": "The guest comes from its element at 0 K, and any atom that it replaces returns to its own, so no compound limits their chemical potentials. The Fermi level is in the middle of HSE06's gap, and each method has its own lowest charge there. The elements have r²SCAN's structures and magnetic orders in each method, but for weak moments and moves worth under 0.05 eV, and any change that r²SCAN found in a larger supercell is added in each. Unless it's noted otherwise, the r²SCAN and rev-vdW-DF2 values are VASP's, shifted by our DFT code's difference from it on single points in r²SCAN. The HSE06 value comes from the same code and supercells as its levels, with no dispersion forces. The rev-vdW-DF2 value comes from single points in VASP on r²SCAN's structures and spins, at each charge within 0.5 eV of the lowest in r²SCAN. HSE06's and rev-vdW-DF2's formation energies haven't been checked against measurements.", "r²SCAN": {"program": "VASP, shifted towards our DFT code", "charge": 1, "energy_eV": 1.34}, "HSE06": {"program": "our DFT code", "charge": 1, "energy_eV": 1.34, "by_charge_with_fermi_level_at_valence_band_top_eV": {"+1": 0.26, "0": 2.2, "−1": 4.26}}, "rev-vdW-DF2": {"program": "VASP, shifted towards our DFT code", "charge": 1, "energy_eV": 1.32}, "agreement": {"on_the_sign": "they agree", "spread_eV": 0.02, "spread_as_percent_of_the_mean_size": 2}}, "explaining_quantities": {"about": "These are for the first supercell, and the charges that came out stable, except those whose energy is only an estimate. Each functional relaxes from the last one's structure, and stops once it's predicted to gain under 8 meV more (16 in r²SCAN, after its first step), so distances may be a few hundredths of an Å off its own minimum, or still the last one's. One k-point can split bonds that should be equal, by as much as 6% for a soft centre in a narrow gap, and so a splitting of that size doesn't show a real distortion. A guest's move off its site may be false too. Orbitals are Kohn–Sham ones at the supercell's one k-point, which misses the band edges, and count from that functional's own valence-band top with no correction for the cell's charge, so they aren't transition levels. The nearest atoms needn't all be bonded.", "host_band_edges_on_r²SCAN's_structure_with_the_mean_potentials_aligned": {"r²SCAN": {"valence_band_top_eV": 0.0, "conduction_band_bottom_eV": 1.87}, "HSE06": {"valence_band_top_eV": -0.21, "conduction_band_bottom_eV": 1.94}}, "host_static_permittivity_in_r²SCAN_principal_values": [11.2, 11.2, 11.2], "r²SCAN": {"moments_and_shares": "within VASP's atomic spheres", "nearest_atoms_of_the_replaced_atom_Å": {"As": [2.47, 2.47, 2.47, 2.47]}, "by_charge": {"+1": {"no_atom_moved_in_this_functional": true, "nearest_atoms_Å": {"As": [2.61, 2.61, 2.62, 2.62]}, "guest_off_its_site_Å": 0.0, "largest_move_of_a_host_atom_Å": 0.15, "the_cell's_moment_μB": 0, "highest_filled_orbital": {"eV": -0.52, "percent_on_the_guest": 1}, "lowest_empty_orbital": {"eV": 1.93, "percent_on_the_guest": 29}}, "0": {"is_settled": false, "nearest_atoms_Å": {"As": [2.7, 2.7, 2.7, 2.71]}, "guest_off_its_site_Å": 0.02, "largest_move_of_a_host_atom_Å": 0.25, "percent_of_the_trapped_carrier_on_the_guest": 30}}}, "HSE06": {"moments_and_shares": "Hirshfeld's and Voronoi's, in our DFT code", "nearest_atoms_of_the_replaced_atom_Å": {"As": [2.47, 2.47, 2.47, 2.47]}, "by_charge": {"+1": {"nearest_atoms_Å": {"As": [2.6, 2.6, 2.6, 2.6]}, "guest_off_its_site_Å": 0.0, "largest_move_of_a_host_atom_Å": 0.13, "the_cell's_moment_μB": 0, "highest_filled_orbital": {"eV": -0.56, "percent_on_the_guest": 1}, "lowest_empty_orbital": {"eV": 2.32, "percent_on_the_guest": 11}}, "0": {"nearest_atoms_Å": {"As": [2.68, 2.68, 2.69, 2.69]}, "guest_off_its_site_Å": 0.05, "largest_move_of_a_host_atom_Å": 0.25, "the_cell's_moment_μB": 1, "moment_on_the_guest_μB": 0.15, "highest_filled_orbital": {"eV": 1.8, "percent_on_the_guest": 17}, "lowest_empty_orbital": {"eV": 2.32, "percent_on_the_guest": 12}}, "-1": {"nearest_atoms_Å": {"As": [2.63, 2.64, 2.66], "Al": [3.12, 3.15], "In": [3.22]}, "guest_off_its_site_Å": 1.3, "largest_move_of_a_host_atom_Å": 0.3, "the_cell's_moment_μB": 0, "highest_filled_orbital": {"eV": 0.89, "percent_on_the_guest": 25}, "lowest_empty_orbital": {"eV": 2.52, "percent_on_the_guest": 6}}}}, "DD-RSH-CAM": {"moments_and_shares": "Hirshfeld's and Voronoi's, in our DFT code", "nearest_atoms_of_the_replaced_atom_Å": {"As": [2.47, 2.47, 2.47, 2.47]}, "by_charge": {"+1": {"no_atom_moved_in_this_functional": true, "nearest_atoms_Å": {"As": [2.61, 2.61, 2.62, 2.62]}, "guest_off_its_site_Å": 0.0, "largest_move_of_a_host_atom_Å": 0.15, "the_cell's_moment_μB": 0, "highest_filled_orbital": {"eV": -0.56, "percent_on_the_guest": 1}, "lowest_empty_orbital": {"eV": 2.42, "percent_on_the_guest": 10}}, "0": {"nearest_atoms_Å": {"As": [2.68, 2.68, 2.69, 2.69]}, "guest_off_its_site_Å": 0.05, "largest_move_of_a_host_atom_Å": 0.25, "the_cell's_moment_μB": 1, "moment_on_the_guest_μB": 0.15, "highest_filled_orbital": {"eV": 1.81, "percent_on_the_guest": 16}, "lowest_empty_orbital": {"eV": 2.44, "percent_on_the_guest": 10}}, "-1": {"nearest_atoms_Å": {"As": [2.63, 2.64, 2.66], "Al": [3.13, 3.16], "In": [3.22]}, "guest_off_its_site_Å": 1.29, "largest_move_of_a_host_atom_Å": 0.3, "the_cell's_moment_μB": 0, "highest_filled_orbital": {"eV": 0.91, "percent_on_the_guest": 25}, "lowest_empty_orbital": {"eV": 2.62, "percent_on_the_guest": 6}}}}}, "structure": {"host": {"relaxed_in": "r²SCAN", "relaxed_by": "our DFT code", "cell": {"a": 5.781}, "sites": [["In", "1a", 0, 0, 0], ["Al", "3c", 0, 0.5, 0.5], ["As", "4e", 0.2605, 0.2605, 0.2605]], "starting_structure": "an ordered model of a disordered alloy, made by putting other elements into a structure from the Materials Project or the Crystallography Open Database and relaxing it with the learned potential PET-OMat"}, "defect_in_r²SCAN": {"supercell_vectors_Å": [[-5.781, -5.781, 5.781], [-5.781, 5.781, 5.781], [-5.781, 0.0, -11.561]], "the_16_nearest_atoms_from_the_guest_by_charge_Å": {"+1": [["As", -1.58, 1.47, -1.47], ["As", 1.58, 1.47, 1.47], ["As", 1.58, -1.47, -1.47], ["As", -1.58, -1.47, 1.48], ["Al", 2.92, -2.91, 0.04], ["Al", -2.92, -2.91, -0.03], ["Al", 2.92, 0.04, -2.92], ["Al", -2.92, 0.03, 2.92], ["Al", -2.92, -0.02, -2.92], ["Al", 2.92, 2.93, -0.02], ["Al", -2.93, 2.93, 0.02], ["In", -0.04, -2.92, -2.93], ["Al", 2.92, -0.02, 2.93], ["In", 0.04, -2.92, 2.94], ["In", -0.03, 2.94, 2.94], ["In", 0.02, 2.94, -2.94]], "0, not settled": [["As", 1.66, -1.53, -1.48], ["As", -1.63, -1.52, 1.52], ["As", 1.65, 1.5, 1.53], ["As", -1.67, 1.52, -1.5], ["In", 0.01, 2.92, -2.9], ["In", -0.01, -2.92, -2.91], ["Al", 2.95, -0.01, -2.88], ["In", -0.01, 2.92, 2.94], ["Al", -2.93, -0.01, 2.93], ["Al", -2.95, 0.0, -2.91], ["Al", 2.94, 2.93, 0.03], ["In", 0.03, -2.92, 2.95], ["Al", -2.94, -2.94, 0.02], ["Al", -2.95, 2.94, 0.01], ["Al", 2.96, -2.94, 0.03], ["Al", 2.95, -0.01, 2.95]]}}}, "notes": {"on all the methods": ["Charges from +1 to −1 were calculated, in a supercell of 48 atoms whose images lie 10.0 Å apart. There, at one mean-value k-point, away from Γ, VASP relaxed 33 defect structures with PBEsol, and then, with r²SCAN, the best at each charge that the defect held. A relaxation stops, often at its first step in the second functional, once it is predicted to gain under 4 meV more in the first or 8 meV in the second (16 after its first step), and that gain is counted. One that runs out of steps may have up to 50 meV left. The size correction (after Kumagai and Oba) uses a static permittivity of 11.2. Of the structures in PBEsol, 20 began from random distortions, at charges of +1, 0 and −1. Where PBEsol left other forms near the best there, the lowest few were relaxed in r²SCAN too. Last, two in PBEsol began from the best structure of a nearby charge. That stage found no clearly lower state that is counted.", "Only the nearest neighbours are listed, so longer bonds may be left out.", "Every value leaves out spin–orbit coupling, which in r²SCAN narrows the host's gap by 0.10 eV (5%).", "The host was relaxed with its symmetry kept. On a coarser k-mesh that both codes took, VASP's gap with the supercell's PAW files differs from our DFT code's in HSE06 by +0.001 eV (+0.0%), and in DD-RSH-CAM by +0.015 eV (+0.7%).", "DD-RSH-CAM's share of exact exchange comes from the electronic permittivity in r²SCAN, and wasn't made self-consistent. Fitted to the screening in the random-phase approximation on r²SCAN's bands, its inverse range is 1.19 Å⁻¹.", "The search can still miss a lower structure. In 91 settled defects of a random sample, twelve further random starting structures at each charge that they held lowered the least energy at some Fermi level by over 0.1 eV in 11, in r²SCAN's first supercell. The median of those falls was 0.4 eV (17% of the gap), and the largest 1.9 eV. Counting unstable charges too, 27 of 424 states fell by over 0.1 eV. This record's values include no such further random structures.", "To scale any error here, 0.1 eV is 4.6% of this crystal's gap in HSE06. The tests and other runs of ours that the methods' notes cite mostly used earlier builds of the programs."], "on r²SCAN": ["Aligned by the mean electrostatic potential, HSE06's valence-band top lies 0.21 eV below r²SCAN's, and its conduction-band bottom 0.07 eV above r²SCAN's, whose gap is 1.87 eV with the supercell's settings. Unless it is said below, a deep level stays put while those edges move, so its depth changes by that edge's shift.", "With r²SCAN, VASP also relaxed the states that are stable or nearly so in a larger supercell, of 96 atoms whose images lie 14.2 Å apart, and corrected them likewise. That changed their energies by −0.01 eV at +1, −0.04 eV at 0, −0.04 eV at 0 with the electron trapped and −0.09 eV at −1. The results include those changes, while the structures and the relaxation that follows a capture are the first cell's. Any other charge takes the change of the nearest one that was repeated without a trapped carrier. Counting from the valence-band top, the first cell alone gave (+1/0) at 1.75 eV. Not all of that is settled.", "It isn't known whether the defect can turn negative.", "At a charge of +1, it has 4 As at 2.62 Å, where Al had 4 As at 2.47 Å. At a charge of 0 the defect has the localised electron. 30% of its orbital is on one Sn, with 48% in all on four As nearby. The Sn's 4 bonds to As, of 2.62 Å, lengthen by 0.09 Å.", "At a charge of −1 it or the atoms near it can rearrange, but the best such structure that was found misses being stable by 0.13 eV where it comes nearest: it has 3 As at 2.63 to 2.67 Å and 2 Al at 3.12 to 3.16 Å, where Al had 4 As at 2.47 Å (of which 1 As is now 3.58 Å away), and lies 1.3 Å off the site.", "These energies put the crystal 11 meV per atom above its competing phases of other formulas, which is within the functional's error, so it is taken as level with them, which narrows the chemical potentials' range or fixes them.", "The following capture's numbers are only for information, and aren't settled, since the energy of one of its two charges isn't. At a charge of 0 the defect can capture a hole from the valence-band top, which frees 1.73 eV. The atoms then move, by 2.2 amu^½ Å in mass-weighted distance, and give 0.24 eV to phonons, so the emission peaks at 1.49 eV. Of that relaxation, 0.04 eV is the correction for the cell's size, mostly for the ions' polarisation beyond it. The motion and its forces are only those within the cell. By the forces that set off that motion, the phonons' mean energy is 27 meV, and so the Huang–Rhys factor is 8.8. That makes the band 0.19 eV wide at half its height in the cold, and 0.27 eV at 300 K. The two states' parabolas cross 2.3 eV up, which is the classical barrier to capture without light. Any error in HSE06's gap passes into these energies.", "At a charge of 0 the electron is loosely trapped. In our tests such ones came out up to 1.1 eV deeper than in HSE06, so that charge's energy and levels aren't settled.", "These numbers aren't settled, and are only for information. With the Fermi level at the valence-band top, the formation energy came out at 0.89 eV at a charge of 0. A localised carrier's energy is from an orbital of the distorted cell without it, and moves with its band edge from r²SCAN to HSE06. Counted from the valence-band top, the runs put the level (+1/0) at 1.73 eV.", "With the Fermi level less than 0.83 eV above the valence-band top its energy is below zero, so it would form until it had pushed the Fermi level back.", "The chemical potentials rest on energies at 0 K in r²SCAN, by our DFT code, of the elements, the host and any competing phases, each relaxed within its symmetry and searched for lower magnetic states in small cells. Those phases were picked from lists of known and predicted crystals by earlier calculations and learned potentials' estimates, so one may have been missed. Unmeasured cells that seem to be only the host with a little of the guest weren't counted.", "The formation energy depends only on the difference between the two chemical potentials, and other pairs may give the same."], "on HSE06": ["Our DFT code then relaxed the perfect cell and four of the defect's structures in HSE06, on the same lattice. The perfect cell's atoms moved by up to 0.01 Å, which gained 0.00 eV, and the defect's structures were given the same moves beforehand. The valence-band top and the gap of 2.15 eV are HSE06's by our DFT code for the crystal's own cell, whose atoms were relaxed likewise, but on a k-mesh and with its symmetry kept. That hardly changed the gap.", "At each structure's end our DFT code searched for a lower electronic state, with the net spin free. The atoms were held in that search, so it can miss a state that is lower only once they have moved. For the states that count it found none more than 0.03 eV lower.", "With r²SCAN, VASP also relaxed the states that are stable or nearly so in a larger supercell, of 96 atoms whose images lie 14.2 Å apart, and corrected them likewise. That changed their energies by −0.01 eV at +1, −0.04 eV at 0 and −0.09 eV at −1. HSE06 wasn't run in that cell, and its energies at those charges are given the same changes. Any other charge takes the change of the nearest one that was repeated without a trapped carrier. Where its own electron is spread and not trapped, that state takes the change of the one without it.", "As the Fermi level rises through the gap, the defect's charge goes from +1 to 0, then −1. (+1/0) lies 1.94 eV above the valence-band top and 0.21 eV below the conduction-band bottom. (0/−1) lies 2.06 eV above the valence-band top and 0.09 eV below the conduction-band bottom.", "Counting from the valence-band top, the study from r²SCAN's energies, in the same gap, has (+1/0) at 1.73 eV. That study's energy at a charge of 0 isn't plain r²SCAN's, whose self-interaction tends to spread a carrier. The trapped electron's energy is taken from its orbital, as calculated in the same structure without that carrier. Not all of that study's levels are settled.", "At a charge of +1, it has 4 As at 2.60 Å, where Al had 4 As at 2.47 Å. At a charge of 0, with one unpaired electron and 60% of the atoms' spin on one Sn and four As, it has 4 As at 2.69 Å, where Al had 4 As at 2.47 Å. At a charge of −1, it has 3 As at 2.63 to 2.66 Å and 2 Al at 3.12 to 3.15 Å, where Al had 4 As at 2.47 Å (of which 1 As is now 3.55 Å away), and lies 1.3 Å off the site.", "The defect's own relaxation in HSE06 gained 0.00 eV at +1, 0.01 eV at 0 and 0.02 eV at −1. With self-interaction taken out, the study in r²SCAN traps an electron 0.43 eV from the conduction-band bottom, at a charge of 0. Methods can differ by half an eV or more on such a carrier, even on one structure.", "At a charge of 0 the defect can capture a hole from the valence-band top, which frees 1.94 eV. The atoms then move, by 2.1 amu^½ Å in mass-weighted distance, and give 0.23 eV to phonons, so the emission peaks at 1.71 eV. Of that relaxation, 0.04 eV is the correction for the cell's size, mostly for the ions' polarisation beyond it. The motion and its forces are only those within the cell. By the forces that set off that motion, the phonons' mean energy is 28 meV, and so the Huang–Rhys factor is 8.1. That makes the band 0.19 eV wide at half its height in the cold, and 0.27 eV at 300 K. The two states' parabolas cross 3.2 eV up, which is the classical barrier to capture without light. Any error in HSE06's gap passes into these energies. Stiff modes rule the phonons' mean energy, so the Huang–Rhys factor is a lower bound. This hybrid's light, as it's calculated here, wasn't checked against measurement.", "No starting structure put a second electron into the first one's distortion, so a state with two may lie lower than any here, which would deepen its level or add one.", "The charge 0 is stable by only 0.06 eV, which is within this method's error, so it may not be stable at all. The level (0/−1) lies so near the conduction-band bottom that the charge −1 may not be stable."], "on DD-RSH-CAM": ["Our DFT code then relaxed the perfect cell and four of the defect's structures in DD-RSH-CAM, on the same lattice. The perfect cell's atoms hardly moved. The valence-band top and the gap of 2.26 eV are DD-RSH-CAM's by our DFT code for the crystal's own cell, whose atoms were relaxed likewise, but on a k-mesh and with its symmetry kept. That hardly changed the gap. DD-RSH-CAM's share of exact exchange falls from 100% at short range to 11% at long range, which is the inverse of the crystal's electronic permittivity, and is half way between at 0.4 Å.", "At each structure's end our DFT code searched for a lower electronic state, with the net spin free. The atoms were held in that search, so it can miss a state that is lower only once they have moved. For the states that count it found none more than 0.03 eV lower.", "With r²SCAN, VASP also relaxed the states that are stable or nearly so in a larger supercell, of 96 atoms whose images lie 14.2 Å apart, and corrected them likewise. That changed their energies by −0.01 eV at +1, −0.04 eV at 0 and −0.09 eV at −1. DD-RSH-CAM wasn't run in that cell, and its energies at those charges are given the same changes. Any other charge takes the change of the nearest one that was repeated without a trapped carrier. Where its own electron is spread and not trapped, that state takes the change of the one without it.", "As the Fermi level rises through the gap, the defect's charge goes from +1 to 0, then −1. (+1/0) lies 2.01 eV above the valence-band top and 0.25 eV below the conduction-band bottom. (0/−1) lies 2.11 eV above the valence-band top and 0.14 eV below the conduction-band bottom.", "Counting from the valence-band top, the study from r²SCAN's energies, in HSE06's gap of 2.2 eV, has (+1/0) at 1.73 eV. That puts (+1/0) 0.43 eV below HSE06's conduction-band bottom. That study's energy at a charge of 0 isn't plain r²SCAN's, whose self-interaction tends to spread a carrier. The trapped electron's energy is taken from its orbital, as calculated in the same structure without that carrier. Not all of that study's levels are settled.", "At a charge of +1, it has 4 As at 2.62 Å, where Al had 4 As at 2.47 Å. At a charge of 0, with one unpaired electron and 56% of the atoms' spin on one Sn and four As, it has 4 As at 2.68 Å, where Al had 4 As at 2.47 Å. At a charge of −1, it has 3 As at 2.63 to 2.66 Å and 2 Al at 3.13 to 3.16 Å, where Al had 4 As at 2.47 Å (of which 1 As is now 3.52 Å away), and lies 1.3 Å off the site.", "The defect's own relaxation in DD-RSH-CAM gained 0.00 eV at +1, 0.01 eV at 0 and 0.02 eV at −1. With self-interaction taken out, the study in r²SCAN traps an electron 0.43 eV from the conduction-band bottom, at a charge of 0. Methods can differ by half an eV or more on such a carrier, even on one structure.", "At a charge of 0 the defect can capture a hole from the valence-band top, which frees 2.01 eV. The atoms then move, by 2.0 amu^½ Å in mass-weighted distance, and give 0.21 eV to phonons, so the emission peaks at 1.80 eV. Of that relaxation, 0.04 eV is the correction for the cell's size, mostly for the ions' polarisation beyond it. The motion and its forces are only those within the cell. By the forces that set off that motion, the phonons' mean energy is 28 meV, and so the Huang–Rhys factor is 7.3. That makes the band 0.18 eV wide at half its height in the cold, and 0.25 eV at 300 K. The two states' parabolas cross 3.9 eV up, which is the classical barrier to capture without light. Any error in DD-RSH-CAM's gap passes into these energies. Stiff modes rule the phonons' mean energy, so the Huang–Rhys factor is a lower bound. This hybrid's light, as it's calculated here, wasn't checked against measurement.", "No starting structure put a second electron into the first one's distortion, so a state with two may lie lower than any here, which would deepen its level or add one.", "The charge 0 is stable by only 0.05 eV, which is within this method's error, so it may not be stable at all."]}, "run_times": ["HSE06 single point, with a search for lower states, in our DFT code, 2 runs (48 atoms): 44 to 124 s each on 8 vCPUs (AMD EPYC).", "HSE06 relaxation, with a search for lower states, in our DFT code, 5 runs (48 atoms): 80 to 983 s each on 8 vCPUs (AMD EPYC, Intel Xeon).", "HSE06 band edges of the host in our DFT code, 2 runs (8 atoms): 7 to 12 s each on 16 vCPUs (AMD EPYC).", "HSE06 relaxation of the host's own cell in our DFT code (8 atoms): 13 s on 8 vCPUs (AMD EPYC).", "DD-RSH-CAM single point, with a search for lower states, in our DFT code, 2 runs (48 atoms): 77 to 121 s each on 8 vCPUs (AMD EPYC).", "DD-RSH-CAM relaxation, with a search for lower states, in our DFT code, 5 runs (48 atoms): 56 to 1,113 s each on 8 vCPUs (AMD EPYC, Intel Xeon).", "DD-RSH-CAM band edges of the host in our DFT code, 2 runs (8 atoms): 8 to 15 s each on 16 vCPUs (AMD EPYC).", "DD-RSH-CAM relaxation of the host's own cell in our DFT code (8 atoms): 19 s on 8 vCPUs (AMD EPYC).", "HSE06 single point of a reference in our DFT code, 2 runs (1 to 2 atoms): 11 to 12 s each on 8 vCPUs (AMD EPYC).", "r²SCAN single point, with a search for lower states, in our DFT code, 3 runs (48 atoms): 35 to 110 s each on 8 vCPUs (AMD EPYC, Intel Xeon).", "r²SCAN single point of a reference in our DFT code, 2 runs (1 to 2 atoms): 2 to 3 s each on 8 vCPUs (AMD EPYC)."]}